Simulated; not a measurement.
{"title": "Ligand exchange on a hydrogen-ended face, on Si(100)-(2×1), with one H on each dimer atom: SiPh(OMe)₃ binds at Si–H and loses OMe as MeOH", "sort": "ligand exchange on a hydrogen-ended face", "process": "Steps of this sort occur in an inhibitor's adsorption for area-selective deposition. These molecules and this surface are one of many combinations that were calculated for comparison, and need not be a working process.", "equation": "Si–H* + SiPh(OMe)₃ → Si–SiPh(OMe)₂* + MeOH", "notation": "A star marks what is bound to the surface. Ph is phenyl and OMe is methoxo.", "surface": "Si(100)-(2×1), with one H on each dimer atom", "molecules": ["SiPh(OMe)₃, trimethoxy(phenyl)silane", "MeOH, methanol"], "series": [{"series": "on several surfaces: SiPh(OMe)₃ binds at X–H and loses OMe as MeOH", "what_changes": "the surface", "here": "Si(100)-(2×1), with one H on each dimer atom"}, {"series": "on Si(100)-(2×1), with one H on each dimer atom: a precursor of Si binds at Si–H and loses OMe as MeOH", "what_changes": "the rest of the precursor", "here": "SiPh(OMe)₃"}], "method": {"slab": "The slab was cut from the bulk crystal, with 7 atomic layers and an H-capped back. The lowest 2 layers and their H are held. The cell has r²SCAN+rVV10's own lattice constants. This is the flat monohydride, whereas a wafer that was last cleaned in HF is rougher and richer in H. For this record DFT relaxed all but the 32 held atoms of the slab's 80 (Si₅₆H₂₄), in a periodic cell of 10.87 by 10.87 Å at 90° (1.18 nm²) that is 32.5 Å high.", "dft": "Plane-wave PAW DFT in our DFT code, with a cutoff of 540 eV (around which the plane waves fade out), a 2×2 mesh of k-points shifted from Γ by 0.5 and 0.5 of a step, Gaussian smearing of 0.01 eV and a dipole correction. Each gas is one molecule in a box, at the same cutoff. Structures were converged on r²SCAN+rVV10's own forces, to 0.03 eV/Å unless a doubt says otherwise, by our optimiser, in which a learned potential only chooses the next point. Each energy is then a single point with a search for lower electronic states, magnetic ones included. The values in HSE06-D3(BJ), rev-vdW-DF2, RPBE and ωB97M-V are such single points on r²SCAN+rVV10's structures, and not those methods' own minima or saddles. RPBE has no dispersion term, so can put a state that dispersion binds, as it does a large adsorbed molecule, far too high.", "search": "Paths were searched with the potential PET-MAD (PET-MAD-S 1.6, learned from r²SCAN without spin), with D3(BJ) added. From 2 choices of reacting atoms it relaxed 224 poses with the bonds half made, tried to climb from 32 of them to saddles, and drove the bonds from 20 other starts, and found 15 paths, repeats included. A second learned potential made 184 further searches for saddles and relaxed 200 poses of the adsorbed gas. The path that is given began as the second potential's proposal. 6 of the lowest paths were then tried in DFT. The record gives one that runs downhill from the gas if there is one, and otherwise the lowest, preferring those without side reactions. Each saddle has a negative curvature in DFT, and was followed down on both sides. A lower path, or another reaction altogether, may exist. Any barrier between the gas and the path's start wasn't searched for in DFT.", "zero_point_terms": "They are harmonic, from the vibrations of 15 atoms at and around the reacting bonds, with all the others held. Each is for r²SCAN+rVV10's own states, and needn't suit a method whose value is between others. None is given for a value whose free molecule isn't wholly among those atoms.", "warnings": "The optimiser's points go through the program's interface for dynamics, which can warn of a trajectory's energy whenever the search jumps to an unrelated structure. A real change of electronic state at a given structure shows against its single point, and is then listed as a doubt."}, "known_errors": ["This sort of step hasn't been checked against measurements. Where 17 of our saddles' energies from the gas were set against experiments, mostly for small molecules on silicon and metals, r²SCAN+rVV10 was off by 0.38 eV on average (70% of their mean size), and too low in 16. On the same structures the error was 0.30 eV (55%) in rev-vdW-DF2, 0.28 eV (51%) in RPBE.", "In 97 random steps of this kind, searched with one potential, a second search with twice the tries found a path more than 0.1 eV lower, or one with no barrier, in 16, where barriers averaged 0.9 eV. Three slower ones hadn't ended, and neither search can find a mechanism that wasn't among its routes.", "On our structures, mostly of non-metals, VASP's single points repeated 133 of r²SCAN+rVV10's barriers to 0.008 eV on average (1% of their mean size), and 159 reaction energies to 0.012 eV (1%). A finer k-mesh moved such values by under 0.01 eV on average (under 1%), and by 0.17 eV at most.", "Energies are electronic ones, extrapolated to no smearing, with no zero-point, thermal or entropy terms and no spin–orbit coupling. They hold for this slab and coverage, and the slab's size wasn't varied for this case."], "reacting_bonds": {"site_and_mechanism": "at a SiH bonded to three Si, with that group's own hydrogen", "bonds_to_form": ["H79–O99", "Si81–Si55"], "bonds_to_break": ["Si55–H79", "Si81–O99"]}, "outcome": "One saddle was found on the path.", "values": [{"quantity": "barrier", "definition": "The energy of the saddle less that of the path's start.", "eV": {"r²SCAN+rVV10": 1.87, "HSE06-D3(BJ)": 1.77, "rev-vdW-DF2": 1.79, "RPBE": 2.22, "ωB97M-V": 2.01}, "agreement": "The slab's 4 methods with dispersion span 0.24 eV, or 13% of r²SCAN+rVV10's value.", "zero_point_term_to_add_eV": {"r²SCAN+rVV10": 0.05}}, {"quantity": "saddle's energy from the gas", "definition": "The energy of the saddle less that of the reactants apart. It's negative where the saddle lies below the gas's level.", "eV": {"r²SCAN+rVV10": 1.37, "HSE06-D3(BJ)": 1.08, "rev-vdW-DF2": 1.27, "RPBE": 2.61, "ωB97M-V": 1.37}, "agreement": "The slab's 4 methods with dispersion agree on the sign, and span 0.29 eV, or 21% of r²SCAN+rVV10's value. RPBE, without dispersion, has the same sign as r²SCAN+rVV10."}, {"quantity": "reverse barrier", "definition": "The energy of the saddle less that of the path's end.", "eV": {"r²SCAN+rVV10": 1.1, "HSE06-D3(BJ)": 1.14, "rev-vdW-DF2": 1.09, "RPBE": 1.32, "ωB97M-V": 1.2}, "agreement": "The slab's 4 methods with dispersion span 0.11 eV, or 10% of r²SCAN+rVV10's value.", "zero_point_term_to_add_eV": {"r²SCAN+rVV10": -0.01}}, {"quantity": "largest rise", "definition": "Each method's own largest rise from one state to a later one, between the reactants and the products, among the states that it calculated. In r²SCAN+rVV10 it's from the path's start to the saddle.", "eV": {"r²SCAN+rVV10": 1.87, "HSE06-D3(BJ)": 1.77, "rev-vdW-DF2": 1.79, "RPBE": 2.61, "ωB97M-V": 2.01}, "agreement": "The slab's 4 methods with dispersion span 0.24 eV, or 13% of r²SCAN+rVV10's value.", "zero_point_term_to_add_eV": {"r²SCAN+rVV10": 0.05}}, {"quantity": "adsorption energy", "definition": "The energy of the path's start less that of the reactants apart. It's negative where the gas binds, before it reacts. Only places near the reacting sites were searched.", "eV": {"r²SCAN+rVV10": -0.51, "HSE06-D3(BJ)": -0.69, "rev-vdW-DF2": -0.53, "RPBE": 0.39, "ωB97M-V": -0.64}, "agreement": "The slab's 4 methods with dispersion agree on the sign, and span 0.18 eV, or 35% of r²SCAN+rVV10's value. RPBE, without dispersion, has the opposite sign to r²SCAN+rVV10."}, {"quantity": "reaction energy", "definition": "The energy of the products apart less that of the reactants apart. It's negative where the step releases energy. The surface after was relaxed from this path's end, and may not be in its lowest form.", "eV": {"r²SCAN+rVV10": 0.61, "HSE06-D3(BJ)": 0.25, "rev-vdW-DF2": 0.48, "RPBE": 1.16, "ωB97M-V": 0.53}, "agreement": "The slab's 4 methods with dispersion agree on the sign, and span 0.36 eV, or 59% of r²SCAN+rVV10's value. RPBE, without dispersion, has the same sign as r²SCAN+rVV10."}, {"quantity": "reaction energy before anything leaves", "definition": "The energy of the path's end less that of the reactants apart.", "eV": {"r²SCAN+rVV10": 0.27, "HSE06-D3(BJ)": -0.06, "rev-vdW-DF2": 0.18, "RPBE": 1.29, "ωB97M-V": 0.17}, "agreement": "The slab's 4 methods with dispersion disagree on the sign, and span 0.33 eV, or 122% of r²SCAN+rVV10's value. RPBE, without dispersion, has the same sign as r²SCAN+rVV10."}, {"quantity": "desorption energy of what leaves", "definition": "The energy of the products apart less that of the path's end. It includes the surface's relaxation afterwards, and no barrier to it was searched for.", "eV": {"r²SCAN+rVV10": 0.34, "HSE06-D3(BJ)": 0.32, "rev-vdW-DF2": 0.3, "RPBE": -0.12, "ωB97M-V": 0.35}, "agreement": "The slab's 4 methods with dispersion agree on the sign, and span 0.05 eV, or 15% of r²SCAN+rVV10's value. RPBE, without dispersion, has the opposite sign to r²SCAN+rVV10.", "zero_point_term_to_add_eV": {"r²SCAN+rVV10": -0.03}}], "notes": ["A separate search over sites and conformers found no product of this equation alone that lies more than 0.05 eV below this path's.", "No rate is given, since the barrier or the vibrations that were calculated don't support one.", "HSE06-D3(BJ)'s values are less sure, since the program warned of the saddle (dispersion reference change)."], "states": {"about": "All of these are r²SCAN+rVV10's, unless a key names another method. An atom's number is its place in the cell, and a bonded neighbour is any atom within about 1.3 times the sum of the covalent radii, which at a saddle can be a mere contact. Energies count from the surface before the step, with any arriving gas far away. An imaginary wavenumber is from DFT's curvature along a direction that the optimiser's model gave, so its size is a lower limit. Stiff vibrations are the harmonic ones above 1300 cm⁻¹, of the atoms around the reacting bonds alone. Bader's charges are left out where their basins were doubtful, and on a slab with covalent bonds between like atoms, where their signs can mislead. Löwdin's are on another scale, and are too positive by the electrons that their orbitals miss, as their mean shows. A slab's gap and edges are those of the whole thin slab at its k-points, surface states and underside included, so they aren't the material's own. Those points omit Γ, so they can overstate even the slab's gap, and serve only to compare states. Where a molecule has no bound empty level, its LUMO is a state of its box. The dipole is the whole cell's, and is positive where its positive end is on top.", "in_order": [{"state": "the surface before the step", "is": "a minimum", "lengths_Å": {"Si55–H79": 1.49}, "stiff_vibrations_per_cm": [2154, 2161], "bonded_neighbours_Å": {"Si55": "H79 1.49, Si42 2.36, Si47 2.36, Si54 2.41", "H79": "Si55 1.49"}, "loewdin_charges_e": {"Si55": 0.15, "H79": -0.04, "mean of all atoms": 0.04}, "gap_eV": {"r²SCAN+rVV10": 1.69, "HSE06-D3(BJ)": 2.12}, "band_edges_from_the_vacuum_eV": {"r²SCAN+rVV10": {"highest_filled": -5.24, "lowest_empty": -3.56}, "HSE06-D3(BJ)": {"highest_filled": -5.49, "lowest_empty": -3.37}}, "dipole_e_Å": 0.04}, {"state": "the arriving gas", "is": "a molecule of SiC₉H₁₄O₃", "lengths_Å": {"Si81–O99": 1.63}, "stiff_vibrations_per_cm": [1481, 1496, 1499, 3002, 3070, 3103], "bonded_neighbours_Å": {"Si81": "O99 1.63, O104 1.63, O94 1.64, C87 1.85", "O99": "C98 1.42, Si81 1.63"}, "loewdin_charges_e": {"Si81": 1.7, "O99": -0.6, "mean of all atoms": 0.05}, "homo_lumo_gap_eV": {"r²SCAN+rVV10": 5.14, "HSE06-D3(BJ)": 5.9}}, {"state": "the path's start", "is": "a minimum", "energy_eV": -0.51, "lengths_Å": {"H79–O99": 2.59, "Si81–Si55": 4.2, "Si55–H79": 1.48, "Si81–O99": 1.62}, "stiff_vibrations_per_cm": [1479, 1494, 1500, 2174, 2251, 3002, 3069, 3086], "bonded_neighbours_Å": {"Si55": "H79 1.48, Si47 2.35, Si42 2.35, Si54 2.40", "H79": "Si55 1.48", "Si81": "O99 1.62, O94 1.63, O104 1.64, C87 1.85", "O99": "C98 1.42, Si81 1.62"}, "loewdin_charges_e": {"Si55": 0.17, "H79": -0.05, "Si81": 1.68, "O99": -0.6, "mean of all atoms": 0.04}, "gap_eV": {"r²SCAN+rVV10": 1.68, "HSE06-D3(BJ)": 2.12}, "dipole_e_Å": 0.26}, {"state": "the saddle", "is": "a saddle", "energy_eV": 1.37, "lengths_Å": {"H79–O99": 1.0, "Si81–Si55": 2.95, "Si55–H79": 2.22, "Si81–O99": 1.79}, "angles_deg": {"Si55–H79–O99": 129, "Si81–O99–H79": 107, "H79–Si55–Si81": 50, "O99–Si81–Si55": 73}, "imaginary_wavenumber_per_cm": 95, "stiff_vibrations_per_cm": [1437, 1471, 1491, 2186, 3038, 3075, 3170, 3206], "bonded_neighbours_Å": {"Si55": "Si47 2.37, Si42 2.40, Si54 2.42", "H79": "O99 1.00", "Si81": "O94 1.63, O104 1.66, O99 1.79, C87 1.84", "O99": "H79 1.00, C98 1.47, Si81 1.79"}, "loewdin_charges_e": {"Si55": -0.23, "H79": 0.38, "Si81": 1.54, "O99": -0.45, "mean of all atoms": 0.04}, "gap_eV": {"r²SCAN+rVV10": 1.63, "HSE06-D3(BJ)": 2.05}, "dipole_e_Å": 0.6}, {"state": "the path's end", "is": "a minimum", "energy_eV": 0.27, "lengths_Å": {"H79–O99": 0.96, "Si81–Si55": 2.35, "Si55–H79": 5.55, "Si81–O99": 5.93}, "bonded_neighbours_Å": {"Si55": "Si81 2.35, Si47 2.36, Si42 2.36, Si54 2.42", "H79": "O99 0.96", "Si81": "O94 1.64, O104 1.64, C87 1.86, Si55 2.35", "O99": "H79 0.96, C98 1.42"}, "loewdin_charges_e": {"Si55": -0.06, "H79": 0.39, "Si81": 1.31, "O99": -0.53, "mean of all atoms": 0.04}, "gap_eV": {"r²SCAN+rVV10": 1.69, "HSE06-D3(BJ)": 2.12}, "dipole_e_Å": 0.29}, {"state": "the surface after the step", "is": "a minimum", "lengths_Å": {"Si81–Si55": 2.35}, "stiff_vibrations_per_cm": [2158], "bonded_neighbours_Å": {"Si55": "Si81 2.35, Si47 2.36, Si42 2.36, Si54 2.41", "Si81": "O94 1.64, O104 1.64, C87 1.86, Si55 2.35"}, "loewdin_charges_e": {"Si55": -0.06, "Si81": 1.31, "mean of all atoms": 0.04}, "gap_eV": {"r²SCAN+rVV10": 1.69, "HSE06-D3(BJ)": 2.12}, "band_edges_from_the_vacuum_eV": {"r²SCAN+rVV10": {"highest_filled": -4.9, "lowest_empty": -3.21}, "HSE06-D3(BJ)": {"highest_filled": -5.16, "lowest_empty": -3.04}}, "dipole_e_Å": 0.27}, {"state": "the leaving gas", "is": "a molecule of CH₄O", "lengths_Å": {"H79–O99": 0.96}, "stiff_vibrations_per_cm": [1376, 1475, 1495, 1508, 2989, 3037, 3113, 3832], "bonded_neighbours_Å": {"H79": "O99 0.96", "O99": "H79 0.96, C98 1.42"}, "loewdin_charges_e": {"H79": 0.42, "O99": -0.55, "mean of all atoms": 0.05}, "homo_lumo_gap_eV": {"r²SCAN+rVV10": 6.43, "HSE06-D3(BJ)": 7.07}}]}, "structures": {"about": "Positions in Å of the reacting groups and the atoms that hold them, with the vacuum along +z. The slab is periodic in its plane, so two bonded atoms may be printed a cell apart. The minima and saddles are r²SCAN+rVV10's.", "the path's start": "Si42 6.87 9.44 13.72; Si47 9.59 12.16 13.72; Si54 10.37 8.66 14.94; Si55 8.67 10.36 14.93; H79 8.30 10.75 16.30; Si81 7.67 11.53 18.84; C82 7.94 8.71 18.82; C83 8.63 7.50 18.92; C84 10.00 7.50 19.14; C85 10.69 8.71 19.25; C86 10.00 9.91 19.15; C87 8.61 9.93 18.94; H88 6.87 8.70 18.64; H89 8.09 6.57 18.82; H90 10.54 6.56 19.21; H91 11.76 8.71 19.41; H92 10.55 10.84 19.22; C93 8.32 13.86 17.67; O94 8.72 12.62 18.22; H95 8.05 13.73 16.62; H96 7.46 14.28 18.20; H97 9.15 14.56 17.74; C98 5.03 11.14 18.26; O99 6.36 11.45 17.88; H100 4.75 10.17 17.85; H101 4.36 11.90 17.84; H102 4.91 11.13 19.35; C103 7.95 12.10 21.44; O104 7.11 11.98 20.30; H105 8.46 11.16 21.66; H106 8.70 12.88 21.29; H107 7.33 12.37 22.30", "the saddle": "Si42 6.94 9.47 13.73; Si47 9.56 12.12 13.76; Si54 10.33 8.68 14.95; Si55 8.65 10.41 15.13; H79 6.72 10.46 16.23; Si81 8.11 11.09 17.94; C82 8.74 8.38 18.50; C83 9.59 7.34 18.87; C84 10.93 7.59 19.12; C85 11.43 8.88 18.99; C86 10.59 9.92 18.62; C87 9.23 9.69 18.37; H88 7.69 8.17 18.30; H89 9.20 6.33 18.95; H90 11.59 6.78 19.39; H91 12.48 9.08 19.17; H92 10.99 10.93 18.50; C93 8.38 13.69 17.26; O94 8.96 12.45 17.62; H95 8.04 13.66 16.22; H96 7.52 13.94 17.90; H97 9.14 14.46 17.35; C98 5.14 10.77 17.64; O99 6.54 10.68 17.19; H100 4.61 9.96 17.15; H101 4.74 11.74 17.35; H102 5.16 10.65 18.72; C103 7.94 11.90 20.49; O104 7.26 11.46 19.32; H105 8.69 11.16 20.81; H106 8.45 12.85 20.31; H107 7.21 12.03 21.28", "the path's end": "Si42 6.88 9.45 13.72; Si47 9.60 12.16 13.72; Si54 10.36 8.68 14.95; Si55 8.65 10.39 14.96; H79 6.28 6.01 17.41; Si81 7.97 10.87 17.17; C82 7.97 8.34 18.43; C83 8.52 7.29 19.17; C84 9.74 7.47 19.80; C85 10.41 8.69 19.71; C86 9.85 9.73 18.97; C87 8.62 9.57 18.32; H88 7.01 8.20 17.93; H89 7.99 6.35 19.25; H90 10.18 6.66 20.37; H91 11.36 8.83 20.21; H92 10.38 10.68 18.90; C93 8.24 13.57 17.24; O94 8.55 12.28 17.76; H95 8.21 13.57 16.15; H96 7.27 13.91 17.61; H97 9.01 14.27 17.57; C98 4.76 6.21 18.62; O99 5.65 5.42 17.84; H100 4.21 6.94 18.00; H101 5.28 6.74 19.42; H102 4.03 5.52 19.06; C103 5.48 11.00 18.20; O104 6.33 10.83 17.06; H105 5.94 10.60 19.11; H106 5.25 12.05 18.34; H107 4.55 10.46 18.00"}, "run_times": ["search for the step's paths with the learned potential PET-MAD and D3(BJ) (107 atoms): 4,104 s on 16 vCPUs (AMD EPYC).", "first guesses at the step's saddles with the learned potential PET-MAD and D3(BJ) (107 atoms): 271 s on 16 vCPUs (Intel Xeon).", "searches for saddles and their ends with a learned potential, and not DFT, 3 runs (107 atoms): 32 to 249 s each on one shared H100.", "turning groups about their bonds, with no energies: 3 s on 4 vCPUs (AMD EPYC).", "relaxations with a learned potential, and not DFT, 2 runs (101 to 107 atoms): 45 to 61 s each on one shared H100.", "checks of the proposed structures with the learned potential PET-MAD and D3(BJ), 2 runs (107 atoms): 55 to 361 s each on 8 vCPUs (AMD EPYC).", "r²SCAN+rVV10 relaxation in our DFT code, with the learned potential PET-MAD choosing the steps, 10 runs (80 to 107 atoms): 50 to 125 s each on 16 vCPUs (AMD EPYC, Intel Xeon).", "r²SCAN+rVV10 single point in our DFT code, with a search for lower electronic states, 13 runs (80 to 107 atoms): 73 to 208 s each on 16 vCPUs (AMD EPYC, Intel Xeon).", "r²SCAN+rVV10 relaxation of a molecule in our DFT code, with the learned potential PET-MAD choosing the steps (27 atoms): 42 s on 16 vCPUs (AMD EPYC).", "r²SCAN+rVV10 single point of a molecule in our DFT code, with a search for lower electronic states (27 atoms): 62 s on 16 vCPUs (AMD EPYC).", "r²SCAN+rVV10 search for saddles and their ends in our DFT code, with the learned potential PET-MAD choosing the steps (107 atoms): 1,556 s on 16 vCPUs (AMD EPYC).", "search for the lowest product with the learned potential PET-MAD and D3(BJ) (107 atoms): 1,223 s on 16 vCPUs (AMD EPYC).", "r²SCAN+rVV10 relaxation of a molecule in our DFT code, with the learned potential PET-MAD choosing the steps, 2 runs (6 atoms): 27 to 46 s each on 8 vCPUs (AMD EPYC, Intel Xeon).", "r²SCAN+rVV10 single point of a molecule in our DFT code, with a search for lower electronic states, 2 runs (6 atoms): 22 to 30 s each on 8 vCPUs (AMD EPYC).", "rev-vdW-DF2 single point of a molecule in our DFT code, with a search for lower electronic states (27 atoms): 36 s on 16 vCPUs (AMD EPYC).", "RPBE single point of a molecule in our DFT code, with a search for lower electronic states (27 atoms): 26 s on 16 vCPUs (Intel Xeon).", "HSE06-D3(BJ) single point of a molecule in our DFT code, with a search for lower electronic states (27 atoms): 10 s on one H200.", "ωB97M-V single point of a molecule in our DFT code, with a search for lower electronic states (27 atoms): 22 s on one H200.", "rev-vdW-DF2 single point of a molecule in our DFT code, with a search for lower electronic states (6 atoms): 23 s on 8 vCPUs (Intel Xeon).", "RPBE single point of a molecule in our DFT code, with a search for lower electronic states (6 atoms): 14 s on 8 vCPUs (Intel Xeon).", "HSE06-D3(BJ) single point of a molecule in our DFT code, with a search for lower electronic states (6 atoms): 24 s on 8 vCPUs (Intel Xeon).", "ωB97M-V single point of a molecule in our DFT code, with a search for lower electronic states (6 atoms): 50 s on 8 vCPUs (AMD EPYC).", "rev-vdW-DF2 single point in our DFT code, with a search for lower electronic states (80 atoms): 66 s on 16 vCPUs (AMD EPYC).", "RPBE single point in our DFT code, with a search for lower electronic states (80 atoms): 64 s on 16 vCPUs (Intel Xeon).", "HSE06-D3(BJ) single point in our DFT code, with a search for lower electronic states (80 atoms): 13 s on one H200.", "ωB97M-V single point in our DFT code, with a search for lower electronic states (80 atoms): 57 s on one H200.", "rev-vdW-DF2 single points on 4 structures in our DFT code, with a search for lower electronic states (107 atoms): 338 s on 16 vCPUs (AMD EPYC).", "RPBE single points on 4 structures in our DFT code, with a search for lower electronic states (107 atoms): 243 s on 16 vCPUs (AMD EPYC).", "HSE06-D3(BJ) single points on 4 structures in our DFT code, with a search for lower electronic states (107 atoms): 86 s on one H200.", "ωB97M-V single points on 4 structures in our DFT code, with a search for lower electronic states (107 atoms): 190 s on one H200.", "r²SCAN+rVV10 force constants by finite differences in our DFT code, 6 runs (27 to 107 atoms): 407 to 1,561 s each on 16 vCPUs (AMD EPYC, Intel Xeon).", "r²SCAN+rVV10 force constants by finite differences in our DFT code (6 atoms): 142 s on 8 vCPUs (Intel Xeon)."]}